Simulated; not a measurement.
{"formula": "YVO3", "space_group": "C2/c", "property": "orbital make-up of the electronic states", "method": {"name": "r²SCAN+U (U = 1 eV on V), with Löwdin's projections of the states", "program": "our DFT code", "known_error": "In our tests on eleven compounds of Cr to Ni, VASP's U, which acts on other orbitals than our DFT code's, gave the d states 1 to 9 points more of the valence edge, in one made the lowest empty state another band's, and moved the d states' centre up by up to 0.4 eV and the anion's p down by up to 0.6 in the five where those were compared, while another choice of orbitals often changes a share by 10 to 60% of itself."}, "notes": ["Our DFT code projects the states on free atoms' orbitals, made orthogonal by Löwdin's method, and our own script averages over energy, so counts and shares are approximate.", "A shell's centre is the mean energy of the middle 80% of its filled states, over all its element's atoms, and its marks are the means around their 10% and 90% points. Its count includes its share of the bonds, so a formally empty shell has one too.", "What a shell has below the lowest energy that is counted, as in the 2s bands of N, O and F, is left out, so its count can be short.", "Energies are from the valence-band top, and states are counted down to −12 eV. A shell may have gaps between its marks, so its centre is a mean and needn't be a level. Weight in a distant band can pull a mark far out, and the centre too.", "The U lowers the filled states of the shell that it acts on and raises the empty ones, so these figures depend on its size.", "The shares of the highest filled and the lowest empty state are means over any states that are degenerate with them. Those within 0.3 eV can differ, since a flatter band nearby can outweigh that state.", "The rest of the states lies in shells that aren't named, such as most elements' outer s, or in no orbital, as between the atoms. Most metals' empty p shells aren't projected on, so their neighbours' counts and shares take in part of that weight.", "The d shell of Y is wide enough to take in part of the neighbours' states, so its weight in the filled states can be too high.", "The remaining notes are on the crystal's structure and ground state.", "In our tests on oxides, the gap in r²SCAN with a U missed measured ones by 0.5 eV on average, and was about as often too wide as too narrow.", "r²SCAN+U can choose the wrong magnetic order, or give one to a crystal that really has none."], "caution": "The crystal's structure or ground state is in some doubt; see the notes after the results.", "values": {"filled_shells": {"Y 4d": {"electrons_per_atom": 1.2, "centre_eV": -4.8, "lower_mark_eV": -6.2, "upper_mark_eV": -2.9}, "V 3d": {"electrons_per_atom": 3.1, "centre_eV": -2.55, "lower_mark_eV": -5.9, "upper_mark_eV": -0.1}, "O 2p": {"electrons_per_atom": 5.0, "centre_eV": -4.31, "lower_mark_eV": -6.0, "upper_mark_eV": -2.8}}, "shares_within_0.3_eV_of_the_valence_band_top_percent": {"V 3d": 75, "O 2p": 21, "Y 4d": 2, "the rest": 2}, "shares_within_0.3_eV_of_the_conduction_band_bottom_percent": {"V 3d": 83, "O 2p": 12, "Y 4d": 4, "the rest": 2}, "shares_of_the_highest_filled_state_percent": {"V 3d": 74, "O 2p": 22, "Y 4d": 2, "the rest": 2}, "shares_of_the_lowest_empty_state_percent": {"V 3d": 84, "O 2p": 10, "Y 4d": 4, "the rest": 1}}, "structure": {"cell": {"a": 9.627, "b": 5.501, "c": 9.219, "beta": 110.49}, "sites": [["Y", "8f", 0.1418, 0.1905, 0.6338], ["V", "4c", 0.25, 0.25, 0], ["V", "4e", 0, 0.2814, 0.25], ["O", "8f", 0.0667, 0.2266, 0.0702], ["O", "8f", 0.1484, 0.4596, 0.8252], ["O", "8f", 0.1706, 0.0411, 0.3653]], "relaxed_in": "r²SCAN+U (U = 1 eV on V)", "starting_structure": "a calculated one from the Alexandria database"}, "ground_state": {"method": "r²SCAN+U", "program": "our DFT code", "energy_above_hull_meV_per_atom": 50, "magnetic_order": "antiferromagnetic"}, "notes_on_the_results": {"notes": ["The remaining notes are on the crystal's structure and ground state.", "The crystal lies 50 meV per atom above another structure of this formula, a measured one (COD 1531189) in space group Pnma.", "In its magnetic order, a distortion strains the crystal by up to 0.2%, which is averaged out in the structure that is given.", "The electrons with a U may settle in several states, and this is the lowest that a search found in this cell."]}, "run_times": {"this_property": ["Our DFT code, r²SCAN+U single point with density of states (40 atoms, 45 k-points, 490-point k-mesh for the density of states, spin-polarised): 6.0 min on 16 vCPUs (AMD EPYC)."]}}